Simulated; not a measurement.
{"formula": "CaLa2N", "space_group": "R3m", "property": "orbital make-up of the electronic states", "method": {"name": "r²SCAN+rVV10, with Löwdin's projections of the states", "program": "our DFT code", "known_error": "In our tests on 61 crystals, our DFT code and VASP agreed within 0.05 eV on a centre and 1 point on a share nine times in ten, but another choice of orbitals often changes a share by 10 to 60% of itself, and typically moves a centre by 0.1 eV, or by 0.3 for an early metal's d and 0.7 for a metal's p."}, "notes": ["Our DFT code projects the states on free atoms' orbitals, made orthogonal by Löwdin's method, and our own script averages over energy, so counts and shares are approximate.", "A shell's centre is the mean energy of the middle 80% of its filled states, over all its element's atoms, and its marks are the means around their 10% and 90% points. Its count includes its share of the bonds, so a formally empty shell has one too.", "What a shell has below the lowest energy that is counted, as in the 2s bands of N, O and F, is left out, so its count can be short.", "Energies are from the Fermi level, and states are counted down to −12 eV. A shell may have gaps between its marks, so its centre is a mean and needn't be a level. Weight in a distant band can pull a mark far out, and the centre too.", "Densities of states are of both spins, and are converged to about 5%, except beside narrow peaks and in dips. Those at the Fermi level are averaged over about 0.1 eV, so beside a steep edge they take in its tail.", "The rest of the states lies in shells that aren't named, such as most elements' outer s, or in no orbital, as between the atoms. Most metals' empty p shells aren't projected on, so their neighbours' counts and shares take in part of that weight.", "The empty d shell of Ca is projected on for the shares, and not for the counts.", "The d shells of Ca and La are wide enough to take in part of the neighbours' states, so their weight in the filled states and at the Fermi level can be too high.", "The f shell of La is empty in the free atom, so its count is mixed in from other states, and its weight in the filled states and at the Fermi level depends much on the projection.", "The remaining notes are on the crystal's structure and ground state.", "r²SCAN+rVV10 can give a metal moments that are too large, or that the real one lacks, and can choose the wrong order."], "values": {"filled_shells": {"La 5d": {"electrons_per_atom": 1.9, "centre_eV": -1.8, "lower_mark_eV": -3.6, "upper_mark_eV": -0.3}, "La 4f": {"electrons_per_atom": 0.2, "centre_eV": -1.94, "lower_mark_eV": -3.6, "upper_mark_eV": -0.2}, "N 2p": {"electrons_per_atom": 3.9, "centre_eV": -3.26, "lower_mark_eV": -3.7, "upper_mark_eV": -2.5}}, "states_at_the_fermi_level_per_eV_per_atom": 0.3, "mean_states_per_eV_per_atom_in_ranges_from_the_fermi_level": {"−1.5 to 0 eV": 0.68, "−0.3 to 0 eV": 0.59, "0 to 0.3 eV": 0.64, "0 to 1.5 eV": 1.03}, "shares_at_the_fermi_level_percent": {"La 5d": 45, "Ca 3d": 22, "La 4f": 7, "N 2p": 5, "the rest": 20}, "states_at_the_fermi_level_per_eV_per_atom_of_its_element": {"Ca 3d": 0.27, "La 5d": 0.27, "La 4f": 0.044, "N 2p": 0.063}}, "structure": {"cell": {"a": 3.759, "c": 29.294}, "sites": [["Ca", "3a", 0, 0, 0], ["La", "3a", 0, 0, 0.2152], ["La", "3a", 0, 0, 0.4526], ["N", "3a", 0, 0, 0.8337]], "relaxed_in": "r²SCAN+rVV10", "starting_structure": "a calculated one from the Alexandria database"}, "ground_state": {"method": "r²SCAN+rVV10", "program": "our DFT code", "energy_above_hull_meV_per_atom": 40, "magnetic_order": "ferromagnetic"}, "notes_on_the_results": {"notes": ["Within 1.5 eV of the Fermi level the density of states, per eV and atom and averaged over about 0.1 eV, is highest (1.56) at the upper end of that range. Within 1.5 eV of the Fermi level it is lowest (0.20) at the lower end of that range."]}, "run_times": {"this_property": ["Our DFT code, r²SCAN+rVV10 single point with density of states, 2 runs (4 atoms, 11×11×11 k-mesh, 20×20×20 k-mesh for the density of states, spin-polarised): 1.7 to 2.2 min each on 16 vCPUs (Intel Xeon).", "Of these, the runs added for the analysis of the shells (methods run: r²SCAN+rVV10) used 36 vCPU-minutes.", "Of these, the runs added for the analysis of the Fermi level (methods run: r²SCAN+rVV10) used 27 vCPU-minutes.", "A calculation may also rest on runs that weren't added for it."]}}